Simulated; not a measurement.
{"series": "Guests put into the same voids of amorphous TaN, in which only the guest changes", "guest": "Re", "host": "amorphous TaN", "what": "One extra Re atom, put in turn into each cell's roomiest void and the roomiest that lies 4.5 Å or more from that, and the lowest way that was found out of the place in which it comes to rest. That can be the site of a host atom, which it has pushed away. These are single hops, often uphill or with neighbours moving too, and not a path across the film.", "method": "Plane-wave PAW DFT in our DFT code, in neutral cells at the host's own lattice, with a Gaussian smearing of 0.1 eV and no vibrational terms. r²SCAN relaxed the atoms to about 0.025 eV/Å, and ran climbing-image elastic bands to 0.06, at the one k-point (¼, ¼, ¼) and without the program's default test that a top has only one unstable direction. Its energies are single points with a search for lower electronic states, on a shifted 2×2×2 mesh, with a smooth cutoff centred on 510 eV, and are extrapolated to no smearing. PBEsol and RPBE have the same structures, scaled to the host's volume in that functional, with no relaxation or search of their own, so a very low barrier can come out negative. They start from r²SCAN's state, or for a foreign guest from V to Ni afresh, with a moment on it.", "search": "The learned potential PET-MAD-S 1.6 let the guest fall, up to six times, to any lower state that it found within 2 Å or behind a barrier under 0.3 eV. It then pulled it in up to 16 directions until it rested in a well 2 Å or more away, and relaxed up to six of those paths. r²SCAN ran up to four of the lowest. From r²SCAN's start, another learned potential then made bands to up to 32 points around the guest, and r²SCAN ran up to three of the lowest. Where r²SCAN met a lower start, both searches proposed again from there, for up to six rounds in all. r²SCAN's lowest band from the last start that moves the guest 1.8 Å or more is given, with any that ends in a well preferred.", "definitions": "The solution energy is the cell's with the guest, less the host's and that of an atom of the guest's element. Where the host relaxed to a lower state once the guest was taken out, that state is the reference (host_settled_by_eV). The barrier is the path's top over its start, and the top over the element is the sum of those two. Any settling of the glass along the path counts in its top and end. Where the guest's resting place includes the chief moves of a still lower state, which the same cell reached once a guest was taken out in another run, that one is the reference (host_settled_in_another_run_by_eV). An element's reference is its crystal, relaxed in each functional: hexagonal close-packed Re. A rate is (kT/h) exp(−barrier/kT), with that prefactor assumed, for a guest that is already at the start. It ignores the hop back, and so is no rate of diffusion. Neighbours lie within 0.45 Å of the sum of the two covalent radii. Charges and volumes are Bader's, and are null where the program warned of unstable basins at or beside the guest, and for Be, whose charges proved erratic. Moments are Hirshfeld's, and in a host that is otherwise no magnet a small one on the cell alone may be an artefact. atoms_near lists those within 3.6 Å of the guest, by their x, y and z from it in Å. band is at the one k-point, and gives each image's distance of the guest from its start in Å, and its energy in eV. Of the other bands, an unfinished one was usually stopped as too high, so its top is no saddle, and one to no well ends under 0.05 eV below its top. band's_warnings are the program's own codes. estimated_change_at_a_relaxed_volume_eV comes from the pressures and the bulk modulus, and isn't included in any value.", "lab_check": "This missed its check. It rests on three loose measurements of Cu's activation energy, with a mark of 25% on average. The last probably includes the energy of solution, and our mean top over the element is 58% under it. We found no value that we could use for amorphous Ta–N, Ta–Si–N, Ti–Si–N, W–N or a carbide. In 32 scored cases in metallic glasses the same barrier was on average 53% off, and too low in all. So these single hops' barriers and rates shouldn't be taken for those of long-range diffusion. No solution energy was checked.", "known_errors": "Sites differ, so in nitrides and carbides a case's mean solution energy has a standard error of about 0.24 eV (34% of its typical size), and its mean barrier one of 0.23 eV (18%). In other hosts those are 0.16 eV (26%) and 0.18 eV (16%). A missed path leaves a barrier too high, and a missed site leaves a solution energy too high and usually its barrier too low. A settling of the glass that no run exposed counts as binding, and leaves a solution energy too low. The later rounds of the search lowered the first round's top by over 0.1 eV in 161 of 791 voids. In 5% of hops the motion across the top is chiefly the host's, so the barrier of the guest's own step may differ. In 15 cases, a search twice as hard from another seed moved 90 solution energies by a mean of 0.24 eV (31% of their mean size): 22 down and 14 up by over 0.1 eV, and at worst by 2.0. It moved 88 barriers by a mean of 0.29 eV (22% of their mean size): 22 down and 24 up by over 0.1 eV, and at worst by 2.5. It moved those 15 cases' mean barriers by a mean of 0.16 eV (12% of their mean size). Going from the one k-point to the mesh moved 1309 barriers of voids and vacancies by a mean of 0.05 eV (5% of their mean size), and a 3×3×3 mesh then moved 16 voids' barriers by a mean of 0.02 eV (1% of their mean size). VASP's r²SCAN, on the same structures, differed from 23 barriers by a mean of 0.005 eV (0.5% of their mean size). The test of a top's order left 13 voids' barriers unchanged, 12 of them in metallic glasses. Three more, in trial cells of nitrides, gave no comparison, as the repeat found a lower start. No larger cell was tried.", "the_host": {"cells": "3 periodic cells with no surface, chosen from four or five for a low energy and no strong Bragg peak, though so small a cell can be partly ordered or demixed. Learned potentials quenched them from the melt (NEP89, under 1 GPa, at about 600 K/ps; PET-MAD-S 1.6 at about 300 K/ps), with springs to keep hot anions from pairing. The learned PET-MAD-S 1.6 annealed each briefly and kept whichever of 430 or more local disturbances, swaps of unlike atoms among them, lowered it, and r²SCAN relaxed it to about zero stress. Such a glass can still settle further, and a deposited film can be more porous, less pure or crystalline.", "atoms_in_a_cell": {"N": 56, "Ta": 56}, "in_r²SCAN_without_spin": {"density_g_cm3": 13.41, "one_cell's_rough_bulk_modulus_GPa": 250, "states_at_the_Fermi_level_per_eV_and_atom": 0.26, "mean_Bader_charges_e": {"N": -1.7, "Ta": 1.7}}}, "over_the_voids": {"solution_energy_eV": {"count": 6, "mean": {"r²SCAN": 1.47, "PBEsol": 1.11, "RPBE": 1.59}, "r²SCAN's_range": [2.18], "r²SCAN's_standard_error": 0.26, "methods'_agreement_beyond_0.05_eV": {"on_each_member's_sign": {"agree": 5, "disagree": 1}, "on_each_pair's_order": {"agree": 13, "disagree": 1, "too_close_to_tell": 1}}}, "barrier_eV": {"count": 6, "mean": {"r²SCAN": 2.05, "PBEsol": 2.0, "RPBE": 1.84}, "r²SCAN's_range": [0.96, 3.91], "r²SCAN's_standard_error": 0.43, "methods'_agreement_beyond_0.05_eV": {"on_each_member's_sign": {"agree": 6, "disagree": 0}, "on_each_pair's_order": {"agree": 13, "disagree": 1, "too_close_to_tell": 1}}}, "top_over_the_element_eV": {"count": 6, "mean": {"r²SCAN": 3.52, "PBEsol": 3.1, "RPBE": 3.43}, "r²SCAN's_range": [2.55, 4.38], "r²SCAN's_standard_error": 0.29, "methods'_agreement_beyond_0.05_eV": {"on_each_member's_sign": {"agree": 6, "disagree": 0}, "on_each_pair's_order": {"agree": 12, "disagree": 1, "too_close_to_tell": 2}}}}, "voids": [{"cell": 1, "doubts": ["Some of these results are doubtful; see the notes after them."], "solution_energy_eV": {"r²SCAN": 1.92, "PBEsol": 1.64, "RPBE": 1.96}, "barrier_eV": {"r²SCAN": 2.34, "PBEsol": 2.75, "RPBE": 1.97}, "top_over_the_element_eV": {"r²SCAN": 4.26, "PBEsol": 4.39, "RPBE": 3.93}, "end_over_start_eV": {"r²SCAN": 1.98, "PBEsol": 2.51, "RPBE": 1.73}, "log10_of_the_hop's_rate_per_s": {"100 °C": {"r²SCAN": -18.8, "PBEsol": -24.2, "RPBE": -13.7, "spread": 10.5}, "400 °C": {"r²SCAN": -4.4, "PBEsol": -7.4, "RPBE": -1.6, "spread": 5.8}}, "host_settled_by_eV": {"r²SCAN": 0.61}, "in_r²SCAN": {"start's_distance_from_the_void_Å": 0.8, "at_the_start": {"neighbours": {"N": {"count": 2, "shortest_Å": 2.15, "mean_Å": 2.17}, "Ta": {"count": 10, "shortest_Å": 2.63, "mean_Å": 3.03}}, "charge_e": -0.43, "volume_Å³": 19.5, "moment_μB": 0.0, "atoms_near": "N 1.50 -1.49 0.36; N -1.12 -1.86 0.36; Ta 0.05 -2.22 -1.40; Ta -0.84 0.65 -2.46; Ta 2.67 0.11 -0.71; Ta 0.47 2.74 -0.55; N -2.67 0.60 0.91; Ta -1.75 -0.87 2.14; Ta -2.72 -0.88 -0.63; N -0.88 2.75 1.19; N 1.10 -0.31 -2.93; Ta -2.31 2.18 -0.46; Ta 0.33 -2.84 1.59; N -0.95 0.83 3.14; N -1.28 -1.57 -2.76; Ta 0.71 2.23 2.51; N 2.02 0.71 2.78"}, "host_atoms_displaced_over_1_Å_at_the_start": {"N": 1}, "rise_in_the_cell's_pressure_on_insertion_GPa": 0.96, "estimated_change_at_a_relaxed_volume_eV": {"solution_energy": 0.02, "barrier": -0.27}, "at_the_top": {"neighbours": {"N": {"count": 2, "shortest_Å": 2.07, "mean_Å": 2.35}, "Ta": {"count": 8, "shortest_Å": 2.41, "mean_Å": 2.88}}, "charge_e": -0.67, "volume_Å³": 21.8, "moment_μB": 0.0}, "moving_most_across_the_top": "the guest", "at_the_end": {"neighbours": {"N": {"count": 2, "shortest_Å": 2.08, "mean_Å": 2.1}, "Ta": {"count": 7, "shortest_Å": 2.38, "mean_Å": 2.77}}, "charge_e": -0.55, "volume_Å³": 21.2, "moment_μB": 0.0}, "jump_Å": 2.19, "neighbours_left_behind": 7, "other_atoms_that_moved_over_1_Å": [], "band": [[0.0, 0.0], [0.1, 0.31], [0.4, 0.96], [0.8, 1.37], [1.1, 1.59], [1.4, 1.99], [1.7, 2.28], [2.0, 1.99], [2.2, 1.81]], "other_bands'_tops_eV": ["2.30", "2.30", "2.71 (unfinished)", "3.05 (unfinished)"], "proposed_paths_that_gave_no_band": 1, "moved_with_spin": false, "rise_in_the_cell's_pressure_from_start_to_top_GPa": 4.17}, "notes_on_the_results": {"doubts": ["The host settled by 0.6 eV around this guest, so its cell is no longer quite the one that other guests met."]}}, {"cell": 1, "solution_energy_eV": {"PBEsol": -0.16, "RPBE": 0.56}, "barrier_eV": {"r²SCAN": 3.91, "PBEsol": 3.75, "RPBE": 3.58}, "top_over_the_element_eV": {"r²SCAN": 4.38, "PBEsol": 3.58, "RPBE": 4.14}, "end_over_start_eV": {"r²SCAN": 3.83, "PBEsol": 3.76, "RPBE": 3.57}, "log10_of_the_hop's_rate_per_s": {"100 °C": {"r²SCAN": -39.9, "PBEsol": -37.7, "RPBE": -35.5, "spread": 4.4}, "400 °C": {"r²SCAN": -16.1, "PBEsol": -14.9, "RPBE": -13.7, "spread": 2.4}}, "host_settled_in_another_run_by_eV": {"r²SCAN": 0.23}, "in_r²SCAN": {"start's_distance_from_the_void_Å": 0.7, "at_the_start": {"neighbours": {"N": {"count": 2, "shortest_Å": 2.09, "mean_Å": 2.22}, "Ta": {"count": 10, "shortest_Å": 2.68, "mean_Å": 3.0}}, "charge_e": -0.51, "volume_Å³": 19.8, "moment_μB": 0.0, "atoms_near": "N -1.55 0.92 -1.06; N -0.93 0.57 2.07; N 2.54 0.57 -0.58; Ta 0.73 -0.72 2.48; Ta -2.32 -1.05 -0.88; Ta 1.89 -1.01 -1.82; Ta -0.56 2.81 -0.26; Ta -0.56 0.28 -2.82; Ta -0.07 -2.98 0.66; Ta 2.36 1.91 1.02; Ta -2.18 -0.96 2.16; Ta 1.76 2.14 -1.78; Ta 3.08 -0.80 0.94; N 1.85 -2.41 1.51; N -0.66 -2.28 2.42; N -1.38 -3.05 -1.02"}, "host_atoms_displaced_over_1_Å_at_the_start": {"N": 1}, "rise_in_the_cell's_pressure_on_insertion_GPa": -0.7, "estimated_change_at_a_relaxed_volume_eV": {"solution_energy": 0.0, "barrier": -0.03}, "at_the_top": {"neighbours": {"N": {"count": 4, "shortest_Å": 2.01, "mean_Å": 2.11}, "Ta": {"count": 7, "shortest_Å": 2.76, "mean_Å": 2.98}}, "charge_e": 0.53, "volume_Å³": 18.4, "moment_μB": 0.0, "atoms_near": "N -0.21 -0.18 -1.99; N -1.12 -0.12 1.79; N 0.44 -2.07 -0.32; N 0.01 2.16 -0.27; Ta -1.43 -2.05 1.18; Ta 0.98 1.62 -2.03; Ta 1.56 -1.81 1.48; Ta -2.41 1.25 1.06; Ta 1.52 -1.53 -1.98; Ta -1.26 -2.11 -1.70; N -2.86 1.57 -1.00; N 0.95 -0.85 3.17"}, "moving_most_across_the_top": "the guest", "at_the_end": {"neighbours": {"N": {"count": 4, "shortest_Å": 2.01, "mean_Å": 2.16}, "Ta": {"count": 6, "shortest_Å": 2.69, "mean_Å": 2.86}}, "charge_e": 0.47, "volume_Å³": 18.8, "moment_μB": 0.0}, "jump_Å": 2.29, "neighbours_left_behind": 8, "other_atoms_that_moved_over_1_Å": ["Ta 2.3", "N 1.0"], "band": [[0.0, 0.0], [0.2, 0.33], [0.3, 0.79], [1.0, 2.81], [1.5, 3.55], [1.7, 3.53], [1.5, 3.09], [1.5, 2.58], [1.6, 3.35], [2.2, 3.85], [2.3, 3.76]], "other_bands'_tops_eV": ["4.35 (unfinished)", "4.84 (unfinished)", "4.93 (unfinished)", "5.27 (unfinished)"], "moved_with_spin": false, "rise_in_the_cell's_pressure_from_start_to_top_GPa": 1.82}}, {"cell": 2, "doubts": ["Some of these results are doubtful; see the notes after them."], "solution_energy_eV": {"r²SCAN": 1.03, "PBEsol": 0.85, "RPBE": 1.17}, "barrier_eV": {"r²SCAN": 2.14, "PBEsol": 2.06, "RPBE": 2.07}, "top_over_the_element_eV": {"r²SCAN": 3.17, "PBEsol": 2.9, "RPBE": 3.24}, "end_over_start_eV": {"r²SCAN": 0.83, "PBEsol": 0.62, "RPBE": 0.77}, "log10_of_the_hop's_rate_per_s": {"100 °C": {"r²SCAN": -16.0, "PBEsol": -14.9, "RPBE": -15.0, "spread": 1.1}, "400 °C": {"r²SCAN": -2.9, "PBEsol": -2.3, "RPBE": -2.3, "spread": 0.6}}, "host_settled_by_eV": {"r²SCAN": 0.36}, "in_r²SCAN": {"start's_distance_from_the_void_Å": 2.9, "at_the_start": {"neighbours": {"N": {"count": 3, "shortest_Å": 2.0, "mean_Å": 2.22}, "Ta": {"count": 9, "shortest_Å": 2.53, "mean_Å": 2.94}}, "charge_e": -0.14, "volume_Å³": 19.0, "moment_μB": 0.0, "atoms_near": "N 0.68 -1.16 -1.48; N -1.68 0.07 1.21; Ta -1.47 2.06 -0.04; N 2.15 1.13 -0.89; Ta -2.37 -1.24 -0.26; Ta 2.58 -0.84 -0.46; Ta 1.51 -1.08 2.15; Ta 0.01 -2.85 -0.26; Ta -0.53 1.14 2.60; Ta -1.31 -1.69 2.44; N 1.88 -2.58 0.70; Ta 1.24 2.92 -1.05; Ta -1.14 -0.97 -3.00; N 3.06 0.11 1.36; N -0.87 2.92 -1.86"}, "host_atoms_displaced_over_1_Å_at_the_start": {"N": 1}, "rise_in_the_cell's_pressure_on_insertion_GPa": 1.7, "estimated_change_at_a_relaxed_volume_eV": {"solution_energy": -0.04, "barrier": 0.01}, "at_the_top": {"neighbours": {"N": {"count": 4, "shortest_Å": 2.11, "mean_Å": 2.28}, "Ta": {"count": 8, "shortest_Å": 2.52, "mean_Å": 2.98}}, "charge_e": 0.29, "volume_Å³": 16.3, "moment_μB": 0.0}, "moving_most_across_the_top": "the guest", "at_the_end": {"neighbours": {"N": {"count": 3, "shortest_Å": 2.04, "mean_Å": 2.1}, "Ta": {"count": 8, "shortest_Å": 2.63, "mean_Å": 2.79}}, "charge_e": -0.26, "volume_Å³": 17.5, "moment_μB": 0.0}, "jump_Å": 2.14, "neighbours_left_behind": 6, "other_atoms_that_moved_over_1_Å": [], "band": [[0.0, 0.0], [0.5, 1.15], [1.2, 2.08], [1.7, 1.6], [2.1, 1.41], [2.1, 0.96], [2.1, 0.79]], "other_bands'_tops_eV": ["2.08", "2.13", "2.23 (unfinished)", "2.23 (unfinished)"], "moved_with_spin": false, "rise_in_the_cell's_pressure_from_start_to_top_GPa": -0.21}, "notes_on_the_results": {"doubts": ["The host settled by 0.4 eV around this guest, so its cell is no longer quite the one that other guests met."]}}, {"cell": 2, "solution_energy_eV": {"r²SCAN": 2.18, "PBEsol": 1.65, "RPBE": 2.31}, "barrier_eV": {"r²SCAN": 0.96, "PBEsol": 0.81, "RPBE": 0.94}, "top_over_the_element_eV": {"r²SCAN": 3.14, "PBEsol": 2.46, "RPBE": 3.25}, "end_over_start_eV": {"r²SCAN": -0.22, "PBEsol": -0.09, "RPBE": -0.22}, "log10_of_the_hop's_rate_per_s": {"100 °C": {"r²SCAN": -0.1, "PBEsol": 1.9, "RPBE": 0.1, "spread": 2.0}, "400 °C": {"r²SCAN": 5.9, "PBEsol": 7.1, "RPBE": 6.1, "spread": 1.2}}, "in_r²SCAN": {"start's_distance_from_the_void_Å": 0.5, "at_the_start": {"neighbours": {"N": {"count": 5, "shortest_Å": 2.08, "mean_Å": 2.2}, "Ta": {"count": 10, "shortest_Å": 2.55, "mean_Å": 3.04}}, "charge_e": 0.57, "volume_Å³": 15.0, "moment_μB": 0.0, "atoms_near": "N 1.21 0.59 1.58; N -1.54 -0.70 1.26; N 0.11 -1.84 -1.10; N 1.18 1.79 -0.78; N -2.17 0.48 -0.94; Ta -0.86 1.98 -1.36; Ta -0.85 -2.60 0.59; Ta 2.77 0.67 0.12; Ta 1.96 -2.19 -0.05; Ta 0.44 2.53 1.51; Ta -2.37 1.42 1.14; Ta -0.04 -0.47 2.96; N 2.78 -0.66 -1.47; N -0.99 1.60 2.63; Ta 1.69 1.19 -2.70; N -1.06 3.24 0.35; Ta 1.23 -1.57 -2.80; Ta -3.25 -1.20 -0.04; N -0.19 1.55 -3.20"}, "host_atoms_displaced_over_1_Å_at_the_start": {}, "rise_in_the_cell's_pressure_on_insertion_GPa": 0.25, "estimated_change_at_a_relaxed_volume_eV": {"solution_energy": 0.0, "barrier": 0.0}, "at_the_top": {"neighbours": {"N": {"count": 6, "shortest_Å": 2.06, "mean_Å": 2.26}, "Ta": {"count": 10, "shortest_Å": 2.74, "mean_Å": 3.18}}, "charge_e": 1.1, "volume_Å³": 14.1, "moment_μB": 0.0}, "moving_most_across_the_top": "the guest", "at_the_end": {"neighbours": {"N": {"count": 4, "shortest_Å": 1.92, "mean_Å": 2.03}, "Ta": {"count": 8, "shortest_Å": 2.69, "mean_Å": 3.1}}, "charge_e": 1.11, "volume_Å³": 15.2, "moment_μB": 0.0}, "jump_Å": 2.32, "neighbours_left_behind": 8, "other_atoms_that_moved_over_1_Å": ["Ta 1.2"], "band": [[0.0, 0.0], [0.2, 0.43], [0.2, 0.49], [0.2, 0.43], [0.7, 0.96], [1.2, 0.4], [1.3, 0.5], [1.7, 0.09], [2.3, -0.02], [2.3, -0.2]], "other_bands'_tops_eV": ["0.98", "1.72 (unfinished)", "1.84 (unfinished)", "1.90 (unfinished)"], "moved_with_spin": false, "rise_in_the_cell's_pressure_from_start_to_top_GPa": -0.64}}, {"cell": 3, "solution_energy_eV": {"r²SCAN": 1.87, "PBEsol": 1.57, "RPBE": 2.09}, "barrier_eV": {"r²SCAN": 1.74, "PBEsol": 1.31, "RPBE": 1.45}, "top_over_the_element_eV": {"r²SCAN": 3.61, "PBEsol": 2.88, "RPBE": 3.55}, "end_over_start_eV": {"r²SCAN": 0.75, "PBEsol": 0.97, "RPBE": 0.44}, "log10_of_the_hop's_rate_per_s": {"100 °C": {"r²SCAN": -10.7, "PBEsol": -4.8, "RPBE": -6.8, "spread": 5.9}, "400 °C": {"r²SCAN": 0.1, "PBEsol": 3.4, "RPBE": 2.3, "spread": 3.3}}, "in_r²SCAN": {"start's_distance_from_the_void_Å": 0.9, "at_the_start": {"neighbours": {"N": {"count": 4, "shortest_Å": 2.04, "mean_Å": 2.13}, "Ta": {"count": 9, "shortest_Å": 2.67, "mean_Å": 3.01}}, "charge_e": 0.41, "volume_Å³": 16.6, "moment_μB": 0.0, "atoms_near": "N -0.38 1.44 1.39; N 1.13 -1.00 -1.37; N -0.62 -1.95 0.85; N 0.75 1.74 -1.17; Ta -1.07 -0.60 2.37; Ta 1.39 -2.35 0.40; Ta 2.59 0.83 -0.48; Ta -2.39 1.36 0.79; Ta 1.58 0.88 2.24; Ta 0.77 0.47 -2.94; N -2.95 0.53 -1.02; Ta 0.05 3.23 0.15; Ta -2.14 -0.54 -2.55; N 3.20 -1.07 0.06; N -1.95 -2.38 -1.57; Ta 0.08 -2.53 -2.40; N -2.97 -0.25 1.85"}, "host_atoms_displaced_over_1_Å_at_the_start": {}, "rise_in_the_cell's_pressure_on_insertion_GPa": 1.02, "estimated_change_at_a_relaxed_volume_eV": {"solution_energy": -0.02, "barrier": 0.01}, "at_the_top": {"neighbours": {"N": {"count": 4, "shortest_Å": 2.03, "mean_Å": 2.11}, "Ta": {"count": 10, "shortest_Å": 2.67, "mean_Å": 3.17}}, "charge_e": 0.89, "volume_Å³": 14.9, "moment_μB": 0.0, "atoms_near": "N 0.08 -1.69 1.13; N -1.89 0.66 -0.65; N 1.81 -0.37 -1.01; N 0.44 1.61 1.43; Ta -0.20 -0.25 2.65; Ta -1.76 1.67 1.16; N -1.28 -2.06 -1.31; Ta 2.15 -1.85 0.56; Ta 0.77 -2.01 -1.98; Ta -1.50 -0.20 -2.51; N 1.64 2.34 -1.05; Ta 1.56 0.94 -2.69; N -0.43 1.62 -2.91; N -2.21 -0.03 2.64; Ta -0.67 -3.48 0.30; Ta 2.33 1.29 2.41; Ta 3.31 1.36 -0.29"}, "moving_most_across_the_top": "the guest", "at_the_end": {"neighbours": {"N": {"count": 3, "shortest_Å": 1.96, "mean_Å": 2.04}, "Ta": {"count": 7, "shortest_Å": 2.69, "mean_Å": 2.83}}, "charge_e": 0.26, "volume_Å³": 17.3, "moment_μB": 0.0}, "jump_Å": 2.07, "neighbours_left_behind": 7, "other_atoms_that_moved_over_1_Å": [], "band": [[0.0, 0.0], [0.1, 0.18], [0.1, 0.59], [0.1, 0.64], [0.2, 0.88], [0.4, 1.19], [0.9], [1.3, 1.59], [1.5, 1.73], [1.8, 1.68], [2.1, 0.88]], "other_bands'_tops_eV": ["2.01", "2.10", "2.29 (unfinished)", "2.94 (unfinished)"], "moved_with_spin": false, "rise_in_the_cell's_pressure_from_start_to_top_GPa": -0.41}}, {"cell": 3, "solution_energy_eV": {"r²SCAN": 1.36, "PBEsol": 1.09, "RPBE": 1.43}, "barrier_eV": {"r²SCAN": 1.18, "PBEsol": 1.3, "RPBE": 1.02}, "top_over_the_element_eV": {"r²SCAN": 2.55, "PBEsol": 2.39, "RPBE": 2.46}, "end_over_start_eV": {"r²SCAN": 0.56, "PBEsol": 0.79, "RPBE": 0.43}, "log10_of_the_hop's_rate_per_s": {"100 °C": {"r²SCAN": -3.1, "PBEsol": -4.7, "RPBE": -0.9, "spread": 3.8}, "400 °C": {"r²SCAN": 4.3, "PBEsol": 3.4, "RPBE": 5.5, "spread": 2.1}}, "host_settled_in_another_run_by_eV": {"r²SCAN": 0.38}, "in_r²SCAN": {"start's_distance_from_the_void_Å": 0.4, "at_the_start": {"neighbours": {"N": {"count": 3, "shortest_Å": 2.04, "mean_Å": 2.05}, "Ta": {"count": 9, "shortest_Å": 2.67, "mean_Å": 2.97}}, "charge_e": 0.02, "volume_Å³": 17.7, "moment_μB": 0.0, "atoms_near": "N -1.53 0.00 1.35; N 2.03 -0.13 -0.22; N -1.02 0.93 -1.55; Ta -1.74 2.02 0.19; Ta 1.74 -1.78 1.11; Ta -1.22 -1.20 -2.14; Ta 0.51 2.22 -1.79; Ta -0.05 1.43 2.52; Ta 1.99 -1.18 -1.99; Ta 2.59 1.29 1.32; Ta -0.65 -1.31 2.89; N 1.13 -2.92 -0.93; Ta -2.83 -1.69 0.62; N 2.19 2.59 -0.38; N 0.14 -2.99 1.68; N 1.85 0.86 -2.84"}, "host_atoms_displaced_over_1_Å_at_the_start": {"N": 3}, "rise_in_the_cell's_pressure_on_insertion_GPa": 2.05, "estimated_change_at_a_relaxed_volume_eV": {"solution_energy": -0.1, "barrier": -0.03}, "at_the_top": {"neighbours": {"N": {"count": 2, "shortest_Å": 2.13, "mean_Å": 2.36}, "Ta": {"count": 8, "shortest_Å": 2.55, "mean_Å": 2.84}}, "charge_e": -0.66, "volume_Å³": 19.3, "moment_μB": 0.0}, "moving_most_across_the_top": "the guest", "at_the_end": {"neighbours": {"N": {"count": 2, "shortest_Å": 2.03, "mean_Å": 2.07}, "Ta": {"count": 10, "shortest_Å": 2.45, "mean_Å": 3.01}}, "charge_e": -0.39, "volume_Å³": 19.4, "moment_μB": 0.0}, "jump_Å": 1.91, "neighbours_left_behind": 5, "other_atoms_that_moved_over_1_Å": ["N 1.3"], "band": [[0.0, 0.0], [0.1, 0.41], [0.3, 0.32], [0.5, 0.12], [0.6, 0.0], [0.7, 0.07], [1.1], [1.7, 0.71], [1.9, 0.59]], "other_bands'_tops_eV": ["2.00 (unfinished)", "2.09 (unfinished)", "4.13 (unfinished)"], "moved_with_spin": false, "rise_in_the_cell's_pressure_from_start_to_top_GPa": 0.29}}], "run_times": ["a search for paths on the learned potential PET-MAD-S 1.6 (113 atoms): 3,433 s on 16 vCPUs (AMD EPYC).", "r²SCAN relaxations and elastic bands in our DFT code, for a guest in a void, 12 runs (113 atoms): 1,292 to 5,347 s each on 16 vCPUs (AMD EPYC, AMD EPYC 9755, AMD EPYC 9R45, Intel Xeon, Intel Xeon 6975P-C).", "searches for saddles and their ends with a learned potential, and not DFT, 6 runs (113 atoms): 63 to 197 s each on one shared H100.", "searches for lower electronic states, and single points in r²SCAN, PBEsol and RPBE, in our DFT code, 8 runs (112 to 113 atoms): 44 to 155 s each on one H100.", "searches for lower electronic states, and single points in r²SCAN, PBEsol and RPBE, in our DFT code, 2 runs (113 atoms): 3,668 to 7,265 s each on 16 vCPUs (AMD EPYC, AMD EPYC 9755).", "r²SCAN relaxation of an element's crystal in our DFT code (2 atoms): 13 s on 8 vCPUs (AMD EPYC).", "PBEsol relaxation of an element's crystal in our DFT code (2 atoms): 9 s on 8 vCPUs (AMD EPYC).", "RPBE relaxation of an element's crystal in our DFT code (2 atoms): 10 s on 8 vCPUs (AMD EPYC).", "searches for lower electronic states, and single points in r²SCAN, PBEsol and RPBE, in our DFT code (112 atoms): 43 s on one H200."]}